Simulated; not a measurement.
{"formula": "MgZrMoO6", "space_group": "P4_2nm", "property": "effective masses", "method": {"name": "r²SCAN without spin–orbit coupling or phonons, as the bare bands' conductivity masses, averaged over each edge's carriers at 300 K", "program": "The DFT code and BoltzTraP2 26.3.1", "known_error": "In our tests against HSE06 with spin–orbit coupling, r²SCAN's mean masses were 8% off for the electrons of 12 semiconductors and 13% off for the holes of nine, which were mostly too light."}, "notes": ["A carrier's mass is the harmonic mean over directions.", "The distance to the next band is the least at one k-point, among the states within 0.1 eV of the edge.", "The remaining notes are on the crystal's structure and ground state.", "The gap in r²SCAN is typically 20 to 30% too narrow, by our tests."], "values": {"electron_mass_mₑ": 2.5, "electron_masses_by_direction_mₑ": {"in the ab plane": 4.1, "along c": 1.5}, "electron_density_of_states_mass_mₑ": 4.7, "effective_density_of_conduction_states_at_300_K_per_cm3": 2.6e+20, "conduction_bottom_at": "Γ", "distance_to_the_next_conduction_band_eV": 0.14, "hole_mass_mₑ": 2.1, "hole_masses_by_direction_mₑ": {"in the ab plane": 1.9, "along c": 2.5}, "hole_density_of_states_mass_mₑ": 2.1, "effective_density_of_valence_states_at_300_K_per_cm3": 7.7e+19, "valence_top_at": "Γ", "distance_to_the_next_valence_band_eV": 0.24}, "structure": {"cell": {"a": 4.747, "c": 9.249}, "sites": [["Mg", "2a", 0, 0, 0], ["Zr", "2a", 0, 0, 0.332], ["Mo", "2a", 0, 0, 0.6672], ["O", "4c", 0.1907, 0.1907, 0.5159], ["O", "4c", 0.1907, 0.1907, 0.8224], ["O", "4c", 0.2125, 0.2125, 0.1694]], "relaxed_in": "r²SCAN", "starting_structure": "a calculated one from the Alexandria database"}, "ground_state": {"method": "r²SCAN", "program": "dft", "energy_above_hull_meV_per_atom": 105, "magnetic_order": "none"}, "run_times": {"this_property": ["r²SCAN single point with band energies, 2 runs (18 atoms, 75 k-points): 16 s (bands at 25 k-points) and 19 s (bands at 40 k-points) on 4 vCPUs (AMD EPYC).", "r²SCAN single point with band energies, 4 runs (18 atoms, 75 k-points): from 19 s (bands at 189 k-points) to 25 s (bands at 320 k-points) on 16 vCPUs (AMD EPYC), summing to 87 s.", "BoltzTraP2, band interpolation and Boltzmann transport (18 atoms, 6 bands, 423 irreducible k-points): 15 s on 4 vCPUs (AMD EPYC).", "Together these used 27 vCPU-minutes."]}}